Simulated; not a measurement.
{"formula": "AgGaTe2", "space_group": "I-42d", "property": "the elastic constants, and the bulk, shear and Young's moduli, in a hybrid", "method": {"name": "small strains in a hybrid, starting from the crystal as relaxed in B3LYP", "program": "dft", "run_in": "B3LYP", "as_run": ["The DFT code strained the relaxed crystal in B3LYP. Its stresses are corrected for a coarse k-mesh by runs of r²SCAN."], "in_general": "The crystal is strained slightly along each independent direction, in the hybrid that relaxed it and its own magnetic order. Each cell's atoms are relaxed on a coarse k-mesh, and r²SCAN's change of stress on a fine one corrects for that, except in a magnetic or correlated insulator, or where a strain nearly closes r²SCAN's gap. The moduli are Hill's means at 0 K. The DFT code relaxes the crystal and each strained cell's atoms, and gives the stresses. Our own scripts combine them and fit the constants."}, "notes": ["The DFT code strained the relaxed crystal in B3LYP. Its stresses are corrected for a coarse k-mesh by runs of r²SCAN."], "structure": {"cell": {"a": 6.504, "c": 12.371}, "sites": [["Ag", "4a", 0, 0, 0], ["Ga", "4b", 0, 0, 0.5], ["Te", "8d", 0.2731, 0.25, 0.125]], "relaxed_in": "B3LYP", "starting_structure": "a measured one from the Crystallography Open Database"}, "values": {"bulk_modulus_in_GPa": 38, "shear_modulus_in_GPa": 18, "Young's_modulus_in_GPa": 46}, "notes_on_the_results": {"notes": ["Elastic constants in GPa (atoms relaxed under strains of about 1%, x along a and y in the plane of a and b): C₁₁ = 53.9, C₁₂ = 28.9, C₁₃ = 30.3, C₃₃ = 51.4, C₄₄ = 24.2, C₆₆ = 23.5.", "A polycrystal, by Hill's mean: bulk modulus 37.6 GPa, shear modulus 17.9 GPa, Young's modulus 46.3 GPa, Poisson's ratio 0.29.", "Held at the hybrid's lattice and not its own, and with its atoms relaxed, r²SCAN gives a bulk modulus of 33.1 GPa and a shear modulus of 17.6 GPa."]}, "run_times": {"this_calculation": ["r²SCAN relaxation in a fixed cell for the elastic constants, 5 runs (8 atoms, 200 k-points): from 32 s (3 steps) to 59 s (5 steps) on 16 vCPUs, summing to 3.4 min.", "B3LYP relaxation in a fixed cell for the elastic constants, 4 runs (8 atoms, 32 k-points): from 94 s to 3.2 min (both of those: 2 steps) on 16 vCPUs, summing to 11 min.", "r²SCAN single point for the elastic constants, 8 runs (8 atoms): from 12 s (32 k-points) to 58 s (200 k-points) on 4 vCPUs (Intel Xeon), summing to 4.3 min.", "Together these used 4.1 vCPU-hours."]}}